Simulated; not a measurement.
{"step": "chain-C6* → CCCCC* + C*", "abbreviations": {"chain-C6": "a chain of bare carbon atoms, C6"}, "face": "PtSi(011)", "about": "Part of a survey of atoms and small clusters of C, B, Si and P, some with N or O, which a precursor or co-reactant might leave in the thermal atomic layer deposition of PtSi on itself. The slab was cut from the crystal at rev-vdW-DF2's lattice (a = 5.657, b = 3.626, c = 5.967 Å), and is 8.2 Å thick, with its lowest 50% of atoms held and Si outermost. In rev-vdW-DF2 it had the lowest surface energy of 37 endings of 9 low-index faces that aren't polar, each in its smallest cell, at chemical potentials midway between those of the film's equilibria with its two neighbouring solids. In rev-vdW-DF2's tests of this slab with Cl, CO and an adatom, a finer k-mesh than the energies' moved an energy of adsorption by up to 0.02 eV (1.4%), and more held layers by 0.11 eV (9.7%), where the percentages are of those energies' mean size.", "method": "Plane-wave PAW DFT in our DFT code. rev-vdW-DF2 made the structures and vibrations, from starts that learned potentials proposed, and r²SCAN+rVV10, optB88-vdW and RPBE are single points on those structures. optB88-vdW is close kin to rev-vdW-DF2, so their agreement shows little, and RPBE has no dispersion, so it binds large fragments too weakly. A star marks what is adsorbed. Each fragment is alone in its cell on a clean face, where a film that grows is crowded and rough. Energies are electronic, with no zero-point energy unless they say so. The slab is Pt48Si48, with its lowest 48 atoms held, in a cell of 1.58 nm² by 25 Å, with a dipole correction. Its k-mesh is 2×2 shifted for structures and 2×2 shifted for energies, which are extrapolated from a Gaussian smearing of 0.2 eV. Each energy had a search for lower electronic states. rev-vdW-DF2's also tested for a magnet, and the other methods have spin only where it found one. Wavenumbers are with the slab held still, so by the reduced mass the stretch of a bond to one of its atoms is too low, by up to about half where that atom is much the lighter. Reactants and products are each at their lowest found, and apart, from runs that aren't among those timed here. Atoms count as bonded within 1.22 times the sum of their covalent radii plus 0.1 Å, and hollows of different stacking aren't told apart.", "search": "The learned potential PET-MAD began 18 scans and 40 guesses with the bonds half made, and refined the lowest, which it also tried at 24 other places. Another learned potential climbed from 32 copies of the lowest tops. DFT tried 4 of the lowest paths, and a lower one may exist. Moves between sites and conformers are taken to be faster than the step. One calculator jumped between all these structures, which is the likely cause of any warning on its trajectory's energy.", "known_errors": ["Against 15 barriers of small molecules on Ru, Rh, Ir and NiAl, derived from measurements (three are those of functionals that match molecular beams, one of them RPBE), the mean absolute error was 0.41 eV (46% of the mean size) in rev-vdW-DF2, 0.50 (55%) in r²SCAN+rVV10, 0.35 (39%) in optB88-vdW and 0.16 (18%) in RPBE. On average rev-vdW-DF2 put the 7 from the gas 0.56 eV (77%) too low, the 5 splittings on the surface 0.29 eV (31%) too low and the 3 recombinations 0.28 eV (22%) too high. In rev-vdW-DF2, 29 differences between them of over 0.2 eV (0.87 on average) were 58% off, and 86% had the right sign. So rev-vdW-DF2 missed our pass mark (0.2 eV and 25%, with differences under 50% off and 85% right in sign). RPBE met it. Trends between faces are barely tested. No measured case had a halogen, a precursor or a large ligand, or was on Mo or a silicide.", "No measured case had B, Si, P, a bare cluster or a C–C scission, and the error in an energy of formation grows with each atom.", "A random 162 steps were searched again on PET-MAD alone, about three times as hard and from another seed. In rev-vdW-DF2 its top was over 0.1 eV lower (about 14% of a typical barrier) in 24, and that much higher in 11. Only 10 of the lower ones were converged saddles that lead to the products, and those were at most 0.5 eV lower.", "As a test of the program alone, VASP made r²SCAN+rVV10 single points on the same structures for 1099 steps of smaller fragments without spin. Its barriers differed from our DFT code's by a mean 0.004 eV (0.6% of their mean size), and by at most 0.03."], "outcome": "The top is a saddle that was converged on DFT's forces, with a negative curvature along its mode. DFT relaxations from its two sides gave the structures before and after it. Those could stop at 0.05 eV/Å, so either may be a shelf and no true minimum.", "top_above_the_reactants_eV": {"rev-vdW-DF2": 2.6, "r²SCAN+rVV10": 2.64, "optB88-vdW": 2.68, "RPBE": 2.81, "range": "0.21 eV, 8% of their mean size (0.08 eV without RPBE)"}, "reaction_energy_eV": {"rev-vdW-DF2": 1.66, "r²SCAN+rVV10": 1.51, "optB88-vdW": 1.82, "RPBE": 1.93, "range": "0.42 eV, 24% of their mean size (0.31 eV without RPBE)", "signs": "agree"}, "rates": {"about": "By transition-state theory, at kT/h over the highest in free energy of the top and the two sides, with no tunnelling, diffusion or count of equivalent paths. Where two fragments meet, a constant is per site, and is to be multiplied by both coverages. The adsorbate's atoms vibrate harmonically on a rigid slab, with imaginary modes and those under 50 cm⁻¹ raised to that, which understates the entropy of what is loosely bound.", "°C": [200, 300, 400], "forward": {"rev-vdW-DF2_zero_point_change_to_the_top_eV": -0.08, "rev-vdW-DF2_prefactor_over_the_top_at_300_°C_per_s": "1.2e+12", "log10_rate_constant_per_s": {"rev-vdW-DF2": [-14.8, -10.1, -6.8], "r²SCAN+rVV10": [-15.2, -10.4, -7.1], "optB88-vdW": [-15.6, -10.8, -7.4], "RPBE": [-17.1, -12.0, -8.4], "range": [2.3, 1.9, 1.6], "range_without_RPBE": [0.8, 0.7, 0.6]}}, "backward": {"rev-vdW-DF2_zero_point_change_to_the_top_eV": -0.02, "rev-vdW-DF2_prefactor_over_the_top_at_300_°C_per_s": "7.6e+12", "log10_rate_constant_per_s": {"rev-vdW-DF2": [3.0, 4.8, 6.0], "r²SCAN+rVV10": [1.1, 3.2, 4.7], "optB88-vdW": [3.9, 5.5, 6.6], "RPBE": [3.7, 5.3, 6.5], "range": [2.8, 2.3, 1.9], "range_without_RPBE": [2.8, 2.3, 1.9]}}}, "in_rev-vdW-DF2": {"apart": {"chain-C6*": "C to 1 Si (×2)", "C*": "C to 2 Pt and 2 Si", "CCCCC*": "C to 1 Si (×3)"}, "along_the_path": {"before": {"eV_against_the_top_on_the_structures_mesh": -1.88, "parting_C5–C6_Å": 1.39, "bonded": "C to 1 Si (×2); C to 1 Pt and 1 Si"}, "top": {"eV_against_the_top_on_the_structures_mesh": 0.0, "parting_C5–C6_Å": 2.21, "bonded": "C to 1 Si (×2); C to 2 Pt and 2 Si"}, "after": {"eV_against_the_top_on_the_structures_mesh": -0.4, "parting_C5–C6_Å": 2.97, "bonded": "C to 1 Si (×2); C to 2 Pt and 2 Si"}}, "at_the_top": {"bonds_to_the_slab_Å": {"C1–Si(s)": [1.79], "C5–Si(s)": [1.8], "C6–Si(s)": [1.8, 1.94], "C6–Pt(s)": [2.18, 2.26]}, "own_bonds_Å": {"C1–C2": 1.27, "C2–C3": 1.31, "C3–C4": 1.28, "C4–C5": 1.31}, "bader_charge_e": -3.1, "bader_charges_e": {"C1": -0.66, "C2": -0.22, "C3": 0.02, "C4": -0.15, "C5": -0.63, "C6": -1.45}, "work_function_eV": {"clean": 5.07, "with_it": 5.37}, "d_band_centre_of_the_bonded_atoms_when_clean_eV": -3.4, "largest_move_of_a_slab_atom_Å": 0.22, "wavenumbers_cm-1": "215i 101 108 149 229 292 361 375 408 434 480 504 542 746 953 1441 1829 1911", "structure_Å": "C1 0.00 0.00 1.64; C2 1.14 0.17 2.17; C3 2.38 0.30 2.59; C4 3.61 0.48 2.31; C5 4.84 0.46 1.87; C6 4.87 -1.28 0.51; Si(s) -0.65 0.15 -0.02; Si(s) 5.47 0.53 0.19; Pt(s) 6.18 -1.58 -1.21; Pt(s) 3.34 -0.67 -1.04; Si(s) 4.11 -2.84 0.03"}}, "run_times": ["a search for a fragment's poses with the learned potential PET-MAD (102 atoms): 1,062 s on 16 vCPUs (Intel Xeon).", "a search for a step's saddles with the learned potential PET-MAD (102 atoms): 1,294 s on 16 vCPUs (Intel Xeon).", "rev-vdW-DF2 search for a saddle and its ends in our DFT code, with the learned potential PET-MAD choosing the steps, 2 runs (102 atoms): 756 to 1,433 s each on 16 vCPUs (AMD EPYC).", "rev-vdW-DF2 relaxation of a slab in our DFT code (96 atoms): 43 s on 16 vCPUs (AMD EPYC).", "rev-vdW-DF2 single point on a slab in our DFT code, with a search for lower electronic states, 3 runs (96 to 102 atoms): 25 to 295 s each on 16 vCPUs (AMD EPYC).", "r²SCAN+rVV10 single point on a slab in our DFT code, with a search for lower electronic states, 2 runs (96 to 102 atoms): 137 to 251 s each on 16 vCPUs (AMD EPYC, Intel Xeon).", "optB88-vdW single point on a slab in our DFT code, with a search for lower electronic states, 2 runs (96 to 102 atoms): 42 to 158 s each on 16 vCPUs (AMD EPYC, Intel Xeon).", "RPBE single point on a slab in our DFT code, with a search for lower electronic states, 2 runs (96 to 102 atoms): 25 to 39 s each on 16 vCPUs (AMD EPYC).", "searches for saddles and their ends with a learned potential, and not DFT (102 atoms): 31 s on one shared H100.", "rev-vdW-DF2 force constants of an adsorbate by finite differences in our DFT code (102 atoms): 2,037 s on 16 vCPUs (Intel Xeon)."]}